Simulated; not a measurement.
{"formula": "Ba2FeNbO6", "space_group": "Fm-3m", "property": "dielectric response", "method": {"name": "r²SCAN+U (U = 2.5 eV on Fe) finite displacements for the vibrations and the Born charges, by forces and Berry phases, and HSE06 perturbation theory for the electronic permittivity, at 0 K, in its magnetic order and averaged over that order's domains", "program": "dft", "known_error": "In our tests of this method on magnetic insulators in which HSE06 gave a value, most of them with a U, the electronic permittivity was typically 5% from the measured one (12 crystals, whose mean errors reached 10%), and the static one typically 7% (15, many measured at room temperature, whose mean errors reached 21%)."}, "notes": ["Perturbation theory here doesn't take r²SCAN with spin, so the electronic permittivity is HSE06's, on the same structure.", "The indices and the reflectance, at normal incidence, hold well below the gap and above the vibrations, and the polarisability is by Clausius and Mossotti's relation.", "Tensors have x along a and y in the plane of a and b, and a Born tensor is that of the atom at its site's listed position, with a row for each direction of the field.", "The listed frequencies are harmonic, at Γ and transverse, with each degenerate set given once. Stability away from Γ wasn't calculated.", "The remaining notes are on the crystal's structure and ground state.", "In our tests on oxides, the gap in r²SCAN with a U missed measured ones by 0.5 eV on average, and was about as often too wide as too narrow.", "r²SCAN+U can choose the wrong magnetic order, or give one to a crystal that really has none."], "values": {"static_permittivity": 64.5, "electronic_permittivity": 5.06, "ionic_permittivity": 59.4, "refractive_index": 2.25, "principal_refractive_indices": [2.249, 2.249, 2.249], "birefringence": 0.0, "reflectance_below_the_gap": 0.148, "electronic_polarisability_Å3_per_formula_unit": 18.4, "static_permittivity_tensor": [[64.5, 0, 0], [0, 64.5, 0], [0, 0, 64.5]], "electronic_permittivity_tensor": [[5.06, 0, 0], [0, 5.06, 0], [0, 0, 5.06]], "born_charges_e": [{"site": "Ba", "mean": 2.75}, {"site": "Fe", "mean": 4.98}, {"site": "Nb", "mean": 7.52}, {"site": "O", "mean": -3.0, "tensor": [[-4.97, 0, 0], [0, -2.02, 0], [0, 0, -2.02]]}], "infrared_active_frequencies_cm-1": [150, 165, 322, 502], "permittivity_that_each_adds": [12.8, 44.3, 1.07, 1.3], "other_optical_frequencies_cm-1": [125, 151, 268, 412, 453, 771], "highest_polar_longitudinal_frequency_cm-1": 692}, "structure": {"cell": {"a": 8.12}, "sites": [["Ba", "8c", 0.25, 0.25, 0.25], ["Fe", "4a", 0, 0, 0], ["Nb", "4b", 0.5, 0.5, 0.5], ["O", "24e", 0.2535, 0, 0]], "relaxed_in": "r²SCAN+U (U = 2.5 eV on Fe)", "starting_structure": "a calculated one from the Alexandria database"}, "ground_state": {"method": "r²SCAN+U", "program": "dft", "energy_above_hull_meV_per_atom": 0, "magnetic_order": "antiferromagnetic"}, "notes_on_the_results": {"notes": ["Of the 59.4 that the ions add to the mean permittivity, 44.3 comes from the vibration at 165 cm⁻¹ (kinetic energy 51% Fe, 37% O and 10% Nb) and 12.8 from that at 150 cm⁻¹ (45% Ba, 37% O and 14% Nb). The polar vibrations' mean frequency, weighted by what each adds and taken over inverse squares, is 164 cm⁻¹.", "The lowest optical vibration's kinetic energy is 100% Ba, and the highest one's 100% O.", "The structure's symmetry forbids piezoelectricity.", "For comparison, the crystal was relaxed again and calculated wholly in PBEsol, with a U of 3.5 eV on Fe. Its volume there is 1.7% smaller. Its gap on the k-mesh is then 1.89 eV. That gives a mean electronic permittivity of 6.22 and a static one of 66.3, with the lowest vibration at 119 cm⁻¹. That relaxation, and any run in PBEsol with phonons or Berry phases, count in this record's times, but not in its values."]}, "run_times": {"this_property": ["r²SCAN+U finite-difference Γ-point phonons with their ground state (20 atoms, 64 k-points, spin-polarised): 2.0 min on 16 vCPUs (AMD EPYC).", "r²SCAN+U single point with Berry-phase polarisation, 9 runs (20 atoms, 5×5×5 k-mesh, spin-polarised): 9 to 51 s each on 16 vCPUs, summing to 4.4 min.", "HSE06 single point (20 atoms, 25 k-points, spin-polarised): 25 s on 16 vCPUs (AMD EPYC).", "HSE06 DFPT permittivity and Born charges with their ground state (20 atoms, 25 k-points, further k-points of its own for the field's response, spin-polarised): 3.9 min on 32 vCPUs (AMD EPYC).", "PBEsol+U single point, 2 runs (20 atoms, spin-polarised): 10 s (32 k-points) and 33 s (196 k-points) on 4 vCPUs.", "PBEsol+U relaxation (20 atoms, 32 k-points, spin-polarised, 5 steps): 19 s on 4 vCPUs (AMD EPYC).", "PBEsol+U single point with band energies, 2 runs (20 atoms, 196 k-points, spin-polarised): 15 s (bands at 46 k-points) and 15 s (bands at 8 k-points) on 16 vCPUs (AMD EPYC).", "PBEsol+U DFPT Γ-point phonons, permittivity and Born charges with their ground state (20 atoms, 64 k-points, further k-points of its own for the field's response, spin-polarised): 99 s on 16 vCPUs (AMD EPYC).", "Together these used 4.5 vCPU-hours."]}}